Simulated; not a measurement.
{"formula": "YAsSe", "space_group": "Pnma", "property": "vacancy", "of": {"defect": "As vacancy", "charge": 0}, "method": {"name": "r²SCAN supercell, relaxed in a fixed cell", "program": "dft", "known_error": "In 25 pure metals the vacancy's energy was 0.3 eV from the measured one on average and up to 1.1 eV off; no alloy or metallic compound was checked, and of magnetic compounds only two oxides, whose O vacancies were 0.3 and 0.9 eV too high."}, "notes": ["It is in a supercell of 96 atoms that repeats every 11.1 Å.", "In the compound the chemical potential of As is at most its element's, and wherever it is lower, the vacancy costs less by as much."], "caution": "Some of these results are doubtful; see the notes after them.", "values": {"formation_energy_with_its_atom_put_in_its_element_eV": 1.3, "the_same_with_no_atom_moved_eV": 1.61, "element_as": "black As (space group Cmce, not its usual form)", "change_of_net_moment_muB": 0.0}, "structure": {"cell": {"a": 17.545, "b": 3.896, "c": 3.943}, "sites": [["Y", "4c", 0.1398, 0.25, 0.2339], ["As", "4c", 0.0019, 0.25, 0.711], ["Se", "4c", 0.3126, 0.25, 0.2363]], "relaxed_in": "r²SCAN", "starting_structure": "a calculated one from the Materials Project"}, "ground_state": {"method": "r²SCAN", "program": "dft", "energy_above_hull_meV_per_atom": 0, "magnetic_order": "none"}, "notes_on_the_results": {"notes": ["The energy with no atom moved is rough, since it adds the gain by relaxing as found on the relaxation's coarser k-points.", "Relaxing moves the nearest atoms: 4 As by between 0.09 Å inwards and 0.11 Å outwards; 1 Y by 0.02 Å inwards.", "The final run's finer k-points lowered the vacancy's energy by 0.11 eV, which is included. A learned potential (PET-OMat) gave DFT its first guess, and found no other low minimum by pushing the atoms around this vacancy.", "The remaining notes are on the crystal's structure and ground state.", "The ground state's bands, in r²SCAN, touch or overlap only slightly, and that functional can close a real gap."]}, "run_times": {"this_property": ["The learned potential PET-OMat, relaxations of a supercell with a vacancy (95 atoms, 1 defect position): 36 s on 16 vCPUs (AMD EPYC).", "r²SCAN relaxation in a fixed cell, 2 runs (4 k-points): 67 s (96 atoms, 5 steps) and 84 s (95 atoms, 7 steps) on 16 vCPUs (Intel Xeon).", "r²SCAN single point, 4 runs (95 atoms): from 52 s (4 k-points) to 7.2 min (32 k-points) on 16 vCPUs (Intel Xeon), summing to 11 min.", "r²SCAN single point, 2 runs (12 atoms): 9 s (32 k-points) and 31 s (256 k-points) on 4 vCPUs (Intel Xeon).", "Together these used 3.7 vCPU-hours.", "Its runs, timed or not, include those on the perfect crystal, but not any shared ones behind its element's energy."]}}